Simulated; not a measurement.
{"material": "Ni₃Ge on 4H-SiC(0001)", "family": "contacts to silicon carbide", "design": {"semiconductor": "4H-SiC", "face": "(0001)", "contact": "Ni3Ge"}, "name": "Ni₃Ge on 4H-SiC(0001)", "semiconductor": "4H-SiC", "semiconductor_face": "(0001)", "contact": "Ni3Ge", "contact_structure": "Cu₃Au type", "contact_space_group": "Pm-3m", "spin": "none, so any magnetic order is left out", "terminating_element": null, "segregated_element": null, "method": "Periodic cells of alternating semiconductor and contact, each with two interfaces and its own orientation of the contact, which takes the strain. The learned potential PET-MAD chose each cell's endings and arrangement. Our DFT code then relaxed all but the semiconductor's middle in r²SCAN (PAW, 480 eV). A barrier joins r²SCAN's Fermi level to the bulk's HSE06 band edges through the electrostatic potential in that middle, with spin–orbit coupling in the valence edge. It is the named face's, and the interface energy is the mean of that face's and the opposite one's. The interface energy is against the bulk semiconductor and the strained contact, whose strain energy is the learned potential's, at the chemical potentials given, and against the pure element for any added atoms. A relaxation has settled once its forces are under 0.12 eV/Å and the next step promises under 0.03 eV, or once they are under 0.35 eV/Å and two steps have gained under 0.03 eV.", "check_against_measurements": {"summary": "This method failed its comparison with measurements on such contacts. Against 8 published barriers of cleanly laid or reacted contacts on bare 6H-SiC, it was 0.39 eV off (root mean square), and 0.18 eV too high on average. Seven more, on oxygen-covered 3C-SiC, were 0.71 eV too low. Over all 15, the difference between two contacts was 0.51 eV off, which is worse than the 0.41 eV of predicting none, and had the right sign in only 12 of 23 pairs that differ by 0.2 eV or more. Most compounds, and interface energies, are unchecked. The calculated gaps are 0.11 to 0.14 eV under the measured ones in Hara's thesis (Kyoto University). So these values are this method's, and aren't known to be a real contact's.", "properties": {}}, "notes": ["with one cell, the barrier is that of the arrangement found, and another search could give a different one", "on this polar face the barrier is rough, as the potential's slope in the semiconductor's middle is followed in a straight line to the face", "every interface is clean and at 0 K; the search lets the outer 3 to 4 Å of each crystal mix, which for a reactive metal can take up most or all of the contact, as that may be only 11 Å thick", "the search is short and can miss the lowest arrangement, and the barriers have no image lowering or band bending", "the k-mesh is shifted to leave out the zone's centre, so states at a band's very edge aren't sampled; a negative barrier means that the Fermi level lies in the band, and its size is rough", "VASP supplied the band edges' small steps from the k-mesh to the true extrema, and the spin–orbit shift", "the search could add or remove outer atoms, so the element that meets the contact needn't be the one that usually ends this face"], "electron_barrier_eV": 1.26, "hole_barrier_eV": 1.87, "hse06_band_gap_eV": 3.14, "interface_energy_J_per_m2": 1.13, "values_are": "means over the cells", "cells_without_a_result": 0, "barrier_standard_error_eV": 0.27, "barrier_standard_error_is": "from the 0.27 eV by which such a contact's cells usually scatter", "chemical_potentials_against_the_elements_eV": {"Si": -0.36, "C": -0.36, "Ni": -0.16, "Ge": -0.49}, "cells": [{"contact_face": "(100)", "contact_strains_percent": [6.6, 2.6], "area_angstrom2": 41.0, "formula": "C45Ge12Ni42Si50", "electron_barrier_eV": 1.26, "hole_barrier_eV": 1.87, "interface_energy_J_per_m2": 1.13, "rough_electron_barrier_at_the_opposite_face_eV": 1.01, "k_mesh": [6, 4, 1], "largest_force_eV_per_angstrom": 0.069, "relaxation_settled": true, "thickest_mixed_layer_angstrom": 0.0, "contact_atoms": 54, "contact_atoms_over_3.6_angstrom_from_the_semiconductors": 34, "structure_from_the_learned_potential": {"lattice_angstrom": [[0.0, 5.327, 0.0], [-7.689, -2.664, 0.0], [0.336, 1.45, 39.294]], "species": ["Ni", "Ge", "Ge", "Ni", "Ni", "Ge", "Ni", "Ni", "Ni", "Ni", "Ni", "Ni", "Si", "Si", "Si", "Si", "Si", "C", "C", "C", "C", "C", "Si", "Si", "Si", "Si", "Si", "C", "C", "C", "C", "C", "Si", "Si", "Si", "Si", "Si", "C", "C", "C", "C", "C", "Si", "Si", "Si", "Si", "Si", "C", "C", "C", "C", "C", "Si", "Si", "Si", "Si", "Si", "C", "C", "C", "C", "C", "Si", "Si", "Si", "Si", "Si", "C", "C", "C", "C", "C", "Si", "Si", "Si", "Si", "Si", "C", "C", "C", "C", "C", "Si", "Si", "Si", "Si", "Si", "C", "C", "C", "C", "C", "Si", "Si", "Si", "Si", "Si", "C", "C", "C", "C", "C", "Si", "Si", "Si", "Si", "Si", "Ni", "Ni", "Ni", "Ni", "Ni", "Ni", "Ge", "Ge", "Ni", "Ge", "Ni", "Ni", "Ni", "Ni", "Ni", "Ni", "Ni", "Ni", "Ni", "Ni", "Ni", "Ge", "Ge", "Ge", "Ni", "Ni", "Ni", "Ni", "Ni", "Ni", "Ni", "Ni", "Ni", "Ge", "Ge", "Ge", "Ni", "Ni", "Ni", "Ni", "Ni", "Ni"], "cartesian_positions_angstrom": [[-3.076, 0.022, -15.408], [-0.492, -0.001, -15.405], [-5.664, 0.012, -15.404], [-5.696, 2.644, -15.329], [-0.46, 2.662, -15.33], [-3.078, 2.653, -15.335], [-1.816, 4.045, -13.704], [-4.343, -1.283, -13.707], [-1.805, 1.275, -13.659], [-4.353, 1.271, -13.655], [-6.941, 1.338, -13.49], [-6.907, -1.326, -13.497], [-3.077, -0.032, -12.305], [-0.896, 2.69, -12.287], [-5.257, 2.689, -12.285], [-5.743, 0.021, -12.205], [-0.414, 0.024, -12.204], [-4.694, 2.673, -10.434], [-1.46, 2.672, -10.435], [-3.078, -0.024, -10.405], [-0.058, 0.003, -10.349], [-6.097, 0.002, -10.349], [-3.077, 1.786, -9.877], [-7.662, -0.89, -9.735], [-6.182, 1.774, -9.736], [-4.601, -0.903, -9.733], [-1.554, 4.424, -9.733], [-3.076, 1.782, -7.947], [-7.68, -0.887, -7.864], [-4.607, -0.898, -7.863], [-1.546, 4.43, -7.863], [-6.162, 1.777, -7.864], [-4.606, 0.89, -7.257], [-1.546, 0.89, -7.257], [-3.076, 3.538, -7.239], [-6.149, -1.778, -7.223], [-7.693, 0.886, -7.223], [-1.543, 0.889, -5.361], [-6.152, -1.775, -5.341], [-7.689, 0.889, -5.342], [-3.075, 3.544, -5.351], [-4.609, 0.889, -5.362], [-7.693, -0.889, -4.72], [-4.611, -0.888, -4.723], [-6.148, 1.774, -4.72], [-1.54, 4.44, -4.723], [-3.076, 1.773, -4.721], [-7.69, -0.888, -2.836], [-4.614, -0.888, -2.836], [-6.152, 1.776, -2.836], [-1.538, 4.44, -2.836], [-3.076, 1.776, -2.836], [-6.152, 0.0, -2.205], [-3.076, 0.0, -2.205], [-4.614, 2.664, -2.205], [0.0, 0.0, -2.205], [-1.538, 2.664, -2.205], [-6.152, 0.0, -0.312], [-3.076, 0.0, -0.312], [-4.614, 2.664, -0.312], [0.0, 0.0, -0.312], [-1.538, 2.664, -0.312], [-7.69, -0.888, 0.312], [-4.614, -0.888, 0.312], [-6.152, 1.776, 0.312], [-1.538, 4.44, 0.312], [-3.076, 1.776, 0.312], [-7.69, -0.888, 2.199], [-4.614, -0.888, 2.199], [-6.152, 1.776, 2.199], [-1.538, 4.44, 2.199], [-3.076, 1.776, 2.199], [-1.538, 0.888, 2.83], [-6.152, -1.776, 2.83], [-7.69, 0.888, 2.83], [-3.076, 3.552, 2.83], [-4.614, 0.888, 2.83], [-1.539, 0.89, 4.73], [-6.152, -1.774, 4.73], [-7.687, 0.892, 4.727], [-3.079, 3.552, 4.728], [-4.611, 0.888, 4.731], [-7.69, -0.882, 5.345], [-4.617, -0.889, 5.354], [-6.145, 1.776, 5.35], [-1.54, 4.437, 5.342], [-3.076, 1.78, 5.353], [-1.542, 4.434, 7.231], [-7.692, -0.878, 7.239], [-6.138, 1.776, 7.247], [-3.074, 1.782, 7.251], [-4.621, -0.89, 7.253], [-7.69, 2.665, 7.828], [-3.078, 0.0, 7.856], [-6.156, 0.003, 7.877], [-1.539, 2.667, 7.88], [-4.603, 2.667, 7.894], [-0.007, 5.325, 9.7], [-3.078, -0.011, 9.746], [-6.163, 0.002, 9.792], [-1.54, 2.658, 9.795], [-4.609, 2.662, 9.829], [-0.009, 1.725, 10.393], [-6.182, 1.811, 10.406], [-1.526, 4.478, 10.411], [-4.617, -0.864, 10.438], [-3.056, 1.719, 10.457], [-1.464, 2.704, 11.965], [-6.417, 0.082, 11.998], [-4.174, 2.81, 12.108], [-3.918, 0.165, 12.363], [-6.644, 2.751, 12.436], [-1.459, 0.07, 12.496], [-2.775, 3.992, 13.842], [-0.171, 1.57, 13.873], [-0.164, 3.9, 13.854], [-5.295, 1.417, 13.881], [-2.738, 1.624, 13.879], [-5.307, -1.159, 13.897], [-1.461, 2.793, 15.651], [-6.602, 2.771, 15.456], [-3.998, 0.129, 15.518], [-6.575, 0.122, 15.633], [-4.041, 2.788, 15.598], [-1.46, 0.105, 15.391], [-0.185, 4.211, 17.217], [-5.309, -1.232, 17.229], [-2.724, 1.383, 17.214], [-0.179, 1.395, 17.214], [-5.306, 1.467, 17.229], [-2.738, 4.16, 17.22], [-1.46, 2.784, 18.845], [-6.58, 2.788, 18.938], [-4.029, 0.121, 18.905], [-6.598, 0.128, 18.858], [-4.008, 2.775, 18.881], [-1.463, 0.124, 18.948], [-0.182, 4.084, 20.569], [-5.297, -1.196, 20.567], [-2.742, 1.47, 20.596], [-0.187, 1.477, 20.57], [-5.293, 1.442, 20.571], [-2.742, 4.102, 20.574], [-1.455, 2.804, 22.277], [-6.594, 2.781, 22.221], [-4.022, 0.103, 22.281], [-6.58, 0.115, 22.252], [-4.034, 2.806, 22.264], [-1.458, 0.1, 22.263]]}, "structure_relaxed_in_r2scan": {"lattice_angstrom": [[0.0, 5.327, 0.0], [-7.689, -2.664, 0.0], [0.341, 1.429, 39.3]], "species": ["Ni", "Ge", "Ge", "Ni", "Ni", "Ge", "Ni", "Ni", "Ni", "Ni", "Ni", "Ni", "Si", "Si", "Si", "Si", "Si", "C", "C", "C", "C", "C", "Si", "Si", "Si", "Si", "Si", "C", "C", "C", "C", "C", "Si", "Si", "Si", "Si", "Si", "C", "C", "C", "C", "C", "Si", "Si", "Si", "Si", "Si", "C", "C", "C", "C", "C", "Si", "Si", "Si", "Si", "Si", "C", "C", "C", "C", "C", "Si", "Si", "Si", "Si", "Si", "C", "C", "C", "C", "C", "Si", "Si", "Si", "Si", "Si", "C", "C", "C", "C", "C", "Si", "Si", "Si", "Si", "Si", "C", "C", "C", "C", "C", "Si", "Si", "Si", "Si", "Si", "C", "C", "C", "C", "C", "Si", "Si", "Si", "Si", "Si", "Ni", "Ni", "Ni", "Ni", "Ni", "Ni", "Ge", "Ge", "Ni", "Ge", "Ni", "Ni", "Ni", "Ni", "Ni", "Ni", "Ni", "Ni", "Ni", "Ni", "Ni", "Ge", "Ge", "Ge", "Ni", "Ni", "Ni", "Ni", "Ni", "Ni", "Ni", "Ni", "Ni", "Ge", "Ge", "Ge", "Ni", "Ni", "Ni", "Ni", "Ni", "Ni"], "cartesian_positions_angstrom": [[-3.076, 0.011, -15.431], [-0.493, -0.001, -15.404], [-5.662, 0.024, -15.403], [-5.694, 2.655, -15.332], [-0.46, 2.688, -15.336], [-3.075, 2.675, -15.342], [-1.811, 4.061, -13.702], [-4.349, -1.267, -13.706], [-1.811, 1.283, -13.674], [-4.336, 1.282, -13.672], [-6.92, 1.351, -13.47], [-6.924, -1.312, -13.479], [-3.077, -0.026, -12.314], [-0.893, 2.692, -12.299], [-5.261, 2.69, -12.3], [-5.757, 0.018, -12.187], [-0.396, 0.023, -12.187], [-4.7, 2.672, -10.44], [-1.453, 2.672, -10.439], [-3.076, -0.026, -10.411], [-0.059, 0.003, -10.335], [-6.094, 0.002, -10.335], [-3.077, 1.783, -9.889], [-7.663, -0.89, -9.733], [-6.179, 1.774, -9.733], [-4.601, -0.904, -9.736], [-1.552, 4.423, -9.736], [-3.076, 1.784, -7.946], [-7.68, -0.886, -7.857], [-4.604, -0.9, -7.86], [-1.55, 4.427, -7.86], [-6.163, 1.777, -7.858], [-4.607, 0.889, -7.262], [-1.547, 0.889, -7.261], [-3.077, 3.538, -7.239], [-6.148, -1.777, -7.226], [-7.695, 0.887, -7.226], [-1.543, 0.888, -5.36], [-6.152, -1.775, -5.34], [-7.69, 0.888, -5.34], [-3.076, 3.542, -5.348], [-4.609, 0.888, -5.36], [-7.693, -0.889, -4.723], [-4.611, -0.889, -4.725], [-6.149, 1.775, -4.723], [-1.541, 4.438, -4.725], [-3.076, 1.773, -4.722], [-7.69, -0.888, -2.836], [-4.614, -0.888, -2.836], [-6.152, 1.776, -2.836], [-1.538, 4.44, -2.836], [-3.076, 1.776, -2.836], [-6.152, 0.0, -2.205], [-3.076, 0.0, -2.205], [-4.614, 2.664, -2.205], [0.0, 0.0, -2.205], [-1.538, 2.664, -2.205], [-6.152, 0.0, -0.312], [-3.076, 0.0, -0.312], [-4.614, 2.664, -0.312], [0.0, 0.0, -0.312], [-1.538, 2.664, -0.312], [-7.69, -0.888, 0.312], [-4.614, -0.888, 0.312], [-6.152, 1.776, 0.312], [-1.538, 4.44, 0.312], [-3.076, 1.776, 0.312], [-7.69, -0.888, 2.199], [-4.614, -0.888, 2.199], [-6.152, 1.776, 2.199], [-1.538, 4.44, 2.199], [-3.076, 1.776, 2.199], [-1.538, 0.888, 2.83], [-6.152, -1.776, 2.83], [-7.69, 0.888, 2.83], [-3.076, 3.552, 2.83], [-4.614, 0.888, 2.83], [-1.54, 0.894, 4.725], [-6.155, -1.771, 4.726], [-7.689, 0.896, 4.72], [-3.081, 3.557, 4.722], [-4.613, 0.891, 4.725], [-7.692, -0.876, 5.347], [-4.62, -0.884, 5.352], [-6.148, 1.78, 5.349], [-1.542, 4.442, 5.341], [-3.077, 1.785, 5.35], [-1.546, 4.446, 7.223], [-7.695, -0.864, 7.235], [-6.147, 1.787, 7.24], [-3.079, 1.794, 7.242], [-4.625, -0.877, 7.247], [-7.696, 2.68, 7.829], [-3.081, 0.013, 7.852], [-6.16, 0.017, 7.883], [-1.545, 2.681, 7.879], [-4.612, 2.678, 7.888], [-0.015, 5.348, 9.69], [-3.074, 0.003, 9.729], [-6.157, 0.026, 9.794], [-1.55, 2.685, 9.784], [-4.626, 2.676, 9.807], [-0.016, 1.748, 10.378], [-6.199, 1.839, 10.416], [-1.528, 4.505, 10.41], [-4.608, -0.852, 10.436], [-3.072, 1.737, 10.438], [-1.469, 2.698, 11.961], [-6.449, 0.057, 12.014], [-4.119, 2.797, 12.15], [-3.927, 0.13, 12.383], [-6.602, 2.699, 12.482], [-1.439, 0.045, 12.51], [-2.759, 3.957, 13.857], [-0.155, 1.56, 13.858], [-0.167, 3.874, 13.874], [-5.281, 1.373, 13.903], [-2.727, 1.578, 13.894], [-5.3, -1.177, 13.929], [-1.453, 2.76, 15.669], [-6.594, 2.729, 15.45], [-3.992, 0.12, 15.535], [-6.575, 0.09, 15.659], [-4.023, 2.775, 15.599], [-1.447, 0.081, 15.39], [-0.187, 4.196, 17.227], [-5.299, -1.266, 17.23], [-2.716, 1.363, 17.229], [-0.182, 1.353, 17.217], [-5.294, 1.459, 17.227], [-2.726, 4.155, 17.221], [-1.454, 2.768, 18.849], [-6.575, 2.773, 18.944], [-4.022, 0.097, 18.911], [-6.589, 0.112, 18.838], [-4.002, 2.753, 18.889], [-1.456, 0.109, 18.973], [-0.164, 4.053, 20.571], [-5.303, -1.205, 20.567], [-2.741, 1.465, 20.609], [-0.177, 1.482, 20.564], [-5.292, 1.421, 20.564], [-2.739, 4.077, 20.574], [-1.447, 2.794, 22.288], [-6.587, 2.768, 22.212], [-4.02, 0.087, 22.27], [-6.573, 0.102, 22.269], [-4.031, 2.801, 22.27], [-1.447, 0.083, 22.242]]}}], "notes_on_the_results": {"notes": ["the chemical potentials given are in the middle of the range that the two crystals allow; the search could add or remove atoms at those, as if from a reservoir, and the interface energy includes what that gained; had the two crystals been their only source, with pure elements left over, the same cells would give about 1.7 J/m², or less if those elements reacted in turn"]}, "run_times": ["structure search with the learned potential PET-MAD, 3 runs (79 to 211 atoms): 471 to 1,246 s each on 16 vCPUs (AMD EPYC).", "r²SCAN relaxation in our DFT code (149 atoms): 189 s on 16 vCPUs (AMD EPYC).", "r²SCAN single point in our DFT code (149 atoms): 1,070 s on 16 vCPUs (AMD EPYC)."]}